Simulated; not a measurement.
{"formula": "Sm3AgSiS7", "space_group": "P6_3", "property": "dielectric response", "method": {"name": "r²SCAN perturbation theory, at 0 K", "program": "our DFT code", "known_error": "In our tests against measurements, in r²SCAN, electronic permittivities over 5, in transition metals' compounds, were typically 16% too high (12 crystals), and static ones under 20 in those compounds were 13% off (10, mostly measured at room temperature), but no tested crystal had 4f in the core without being an oxide."}, "notes": ["The indices and the reflectance, at normal incidence, hold well below the gap and above the vibrations, and the polarisability is by Clausius and Mossotti's relation. A single permittivity is a mean over directions, and the single index and the reflectance follow from the mean electronic permittivity. The principal indices are listed lowest first, and the birefringence is their spread.", "Tensors have x along a and y in the plane of a and b, and a Born tensor is that of the atom at its site's listed position, with a row for each direction of the field. An element's sites are numbered in the structure's order.", "The listed frequencies are harmonic, at Γ and transverse, with each degenerate set given once. Stability away from Γ wasn't calculated.", "The static permittivity is for a cell that keeps its shape, so it leaves out any part from a piezoelectric strain.", "The remaining notes are on the crystal's structure and ground state.", "Sm is calculated as trivalent, with its 4f electrons held in the core, so their moment and levels are left out. Its PAW file is pslibrary's, regenerated with an added f projector that was set by agreement with VASP.", "Sm's empty 4f level may really lie below the conduction band, and narrow the gap.", "r²SCAN puts Cu's and Ag's filled d levels too high, so such a compound's gap is typically 0.6 to 1.1 eV too narrow, and can close."], "structure": {"cell": {"a": 10.209, "c": 5.711}, "sites": [["Ag", "2a", 0, 0, 0], ["Sm", "6c", 0.1243, 0.36, 0.4537], ["Si", "2b", "1/3", "2/3", 0.8632], ["S", "2b", "1/3", "2/3", 0.231], ["S", "6c", 0.093, 0.2697, 0.9703], ["S", "6c", 0.1139, 0.5898, 0.7167]], "relaxed_in": "r²SCAN", "starting_structure": "a calculated one from the Materials Project"}, "values": {"static_permittivity": 15.2, "electronic_permittivity": 6.84, "ionic_permittivity": 8.39, "refractive_index": 2.62, "principal_refractive_indices": [2.594, 2.625, 2.625], "birefringence": 0.031, "reflectance_below_the_gap": 0.2, "electronic_polarisability_Å3_per_formula_unit": 40.6, "static_permittivity_tensor": [[15.0, 0, 0], [0, 15.0, 0], [0, 0, 15.6]], "electronic_permittivity_tensor": [[6.89, 0, 0], [0, 6.89, 0], [0, 0, 6.73]], "born_charges_e": [{"site": "Ag", "mean": 0.51, "tensor": [[0.43, -0.02, 0], [0.02, 0.43, 0], [0, 0, 0.65]]}, {"site": "Sm", "mean": 4.06, "tensor": [[3.48, -0.12, 0.32], [-0.04, 4.69, 0.57], [0.23, 0.16, 4.01]]}, {"site": "Si", "mean": 2.96, "tensor": [[2.75, 0.2, 0], [-0.2, 2.75, 0], [0, 0, 3.39]]}, {"site": "S1", "mean": -2.1, "tensor": [[-1.83, -0.06, 0], [0.06, -1.83, 0], [0, 0, -2.63]]}, {"site": "S2", "mean": -2.39, "tensor": [[-2.7, -0.17, 0.07], [-0.27, -1.64, -0.14], [-0.05, -0.13, -2.81]]}, {"site": "S3", "mean": -2.13, "tensor": [[-2.54, 0.13, 0.02], [0.23, -2.18, -0.24], [0.13, -0.18, -1.67]]}], "infrared_active_frequencies_cm-1": [35, 53, 75, 89, 115, 134, 137, 148, 165, 170, 194, 196, 208, 234, 238, 288, 289, 310, 319, 395, 494, 550], "permittivity_that_each_adds": [0.11, 0.14, 0.06, 0.15, 0.01, 0.15, 2.69, 0.17, 1.35, 0.57, 0.29, 0.78, 0.62, 0.01, 0.6, 0.07, 0.16, 0.05, 0.01, 0.0, 0.27, 0.13], "other_optical_frequencies_cm-1": [78, 85, 85, 89, 93, 103, 121, 139, 147, 167, 180, 200, 210, 224, 231, 233, 251, 278, 290, 305, 316, 394, 511, 555], "highest_polar_longitudinal_frequency_cm-1": 569}, "ground_state": {"method": "r²SCAN", "program": "our DFT code", "energy_above_hull_meV_per_atom": 0, "magnetic_order_without_4f_moments": "none"}, "notes_on_the_results": {"notes": ["Of the 8.39 that the ions add to the mean permittivity, 2.69 comes from the vibration at 137 cm⁻¹ (kinetic energy 50% S, 33% Sm and 16% Si), 1.35 from that at 165 cm⁻¹ (67% S and 29% Sm) and 0.78 from that at 196 cm⁻¹ (86% S and 14% Sm). The lowest vibration that adds 0.1 or more is at 35 cm⁻¹ (84% Ag and 12% Sm), and adds 0.11. The polar vibrations' mean frequency, weighted by what each adds and taken over inverse squares, is 136 cm⁻¹.", "The lowest optical vibration's kinetic energy is 84% Ag and 12% Sm, and the highest one's 62% Si and 38% S."]}, "run_times": {"this_property": ["Our DFT code, r²SCAN DFPT Γ-point phonons, permittivity and Born charges with their ground state (24 atoms, 45 k-points, 288-point k-mesh for the field's response in a reduced basis): 30 min on 16 vCPUs (Intel Xeon)."]}}